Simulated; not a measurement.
{"series": "adsorption of a growth species, as the face changes (reaction: InCl(g) → InCl*; crystal: GaP; cover: none)", "what_changes": "the face", "about": "These values are gathered from the members' own records, and the series may have further members that aren't given here. A pair of members is compared in the methods that have both. The methods disagree on it if two put it in opposite orders, each by more than any stated margin, and it's otherwise too close to tell if one is within that margin. Signs are counted likewise. A percentage is null where the mean size is within the margin. Agreement between methods doesn't show that they're right.", "quantities": [{"quantity": "the adsorption energy, in eV", "methods_and_checks": ["Plane-wave PAW DFT on slabs in VASP 6.6.1, with no zero-point terms. A learned potential proposed the structures, r²SCAN+rVV10 converged them, and any other method is a single point on those. This sort of step hasn't been checked against measurements. Where 17 of our saddles' energies from the gas were set against experiments, mostly for small molecules on silicon and metals, r²SCAN+rVV10 was off by 0.38 eV on average (70% of their mean size), and too low in 16. On the same structures the error was 0.30 eV (55%) in rev-vdW-DF2, 0.28 eV (51%) in RPBE. These checks, and any counts of repeated searches, are from calculations in our DFT code, another code. On our DFT code's structures for 81 cases, VASP's barriers and energies differed from that code's by a mean 0.016 eV in r²SCAN+rVV10 (1.4% of their mean size), by 0.009 eV or less in HSE06-D3(BJ) and RPBE (under 1%), and by 0.031 eV in rev-vdW-DF2 (3%). In the 38 quickest of 64 cases that were repeated whole, r²SCAN+rVV10's values differed by a median 0.013 eV (1%). But three of those searches ended with another path or site, and had values up to fourfold, or 1.5 eV, apart. RPBE has no dispersion term, so can put a state that dispersion binds, as it does a large adsorbed molecule, far too high. The methods' agreement is therefore also counted without it."], "members": [{"member": "(001)-2×4 with mixed dimers", "r²SCAN+rVV10": -1.4, "HSE06-D3(BJ)": -1.52, "rev-vdW-DF2": -1.22, "RPBE": -0.62}, {"member": "(110)", "r²SCAN+rVV10": -1.68, "HSE06-D3(BJ)": -1.78, "rev-vdW-DF2": -1.43, "RPBE": -0.55}], "agreement": {"margin": 0.03, "all methods but RPBE": {"on_each_member's_sign": {"agree": 2, "disagree": 0}, "on_each_pair's_order": {"agree": 1, "disagree": 0}}, "all methods": {"on_each_member's_sign": {"agree": 2, "disagree": 0}, "on_each_pair's_order": {"agree": 0, "disagree": 1}}, "HSE06-D3(BJ) against r²SCAN+rVV10": {"on_each_member's_sign": {"agree": 2, "disagree": 0}, "on_each_pair's_order": {"agree": 1, "disagree": 0}, "mean_difference": -0.11, "mean_absolute_difference_as_percent_of_the_mean_size": 7.1, "mean_absolute_difference_in_changes_between_members_as_percent_of_their_mean_size": 7.1}, "rev-vdW-DF2 against r²SCAN+rVV10": {"on_each_member's_sign": {"agree": 2, "disagree": 0}, "on_each_pair's_order": {"agree": 1, "disagree": 0}, "mean_difference": 0.215, "mean_absolute_difference_as_percent_of_the_mean_size": 14.0, "mean_absolute_difference_in_changes_between_members_as_percent_of_their_mean_size": 25.0}, "RPBE against r²SCAN+rVV10": {"on_each_member's_sign": {"agree": 2, "disagree": 0}, "on_each_pair's_order": {"agree": 0, "disagree": 1}, "mean_difference": 0.955, "mean_absolute_difference_as_percent_of_the_mean_size": 62.0, "mean_absolute_difference_in_changes_between_members_as_percent_of_their_mean_size": 125.0}}}]}